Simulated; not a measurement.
{"formula": "YTiSi2O7", "space_group": "C2", "property": "relaxed structure and formation energy", "method": {"name": "r²SCAN+U (U = 1.4 eV on Ti)", "program": "dft", "known_error": "On oxides and halides with a U in our tests, it missed measured formation enthalpies by 0.03 eV per atom and volumes by 1% on average. Its competing phases and elements may have used one too. Put on one zero, their energies agreed within 0.13 meV per atom in nine of ten, but about one magnetic run in fifty ended in another state."}, "notes": ["A learned potential took the relaxation's first steps, and DFT finished it. No distortion of lower symmetry was looked for, except any that an order of spins or orbitals brings, so the crystal may be unstable against one.", "The hull is built from a list of measured and predicted phases of these elements, in the same method. Most of those were relaxed by a learned potential and then loosely by DFT, which in a few left the potential's cell as it was.", "The energies of the metals with a U, and of O₂, F₂ and Cl₂, each have a shift that is fitted to measured formation enthalpies.", "A label such as O1 counts that element's sites, in the structure's order.", "Our list of phases has no other structure of this formula, so none was compared.", "In our tests on six oxides and oxyhalides of Ti or V with one d electron, the gap in r²SCAN with a U was 0.1 to 0.7 eV too narrow in three, but about 0.8 too wide in the three whose measured gaps are only 0.1 to 0.2 eV.", "r²SCAN+U can choose the wrong magnetic order, or give one to a crystal that really has none.", "A U can give moments to a compound with one d electron that really has none, as it does the metal SrVO₃, and VO₂, whose ions really pair."], "caution": "Some of these results are doubtful; see the notes after them.", "values": {"formation_energy_eV_per_atom": -3.376, "energy_above_hull_meV_per_atom": 0, "band_gap_eV": 2.14, "gap_is_direct": false, "least_direct_gap_eV": 2.21, "density_g_per_cm3": 3.88, "volume_Å3_per_atom": 11.87, "magnetic_order": "ferromagnetic", "kind_of_order_is_decided_in_this_method": false, "net_moment_μB_per_formula_unit": 1.0, "dimensions_of_bonding": 3, "is_polar": true, "nearest_neighbours_Å": {"Si–O": 1.62, "Ti–O": 2.01, "Y–O": 2.21}, "neighbours": {"Y": "8 O (6 at 2.21 to 2.40 and 2 at 3.13 Å) [2 more O at 3.63 Å]", "Ti": "6 O (2 at 2.01, 2 at 2.11 and 2 at 2.12 Å) [TiO₆ octahedron, angles 80 to 111°]", "Si": "4 O (2 at 1.62, 1 at 1.64 and 1 at 1.65 Å) [SiO₄ tetrahedron, angles 102 to 113°]", "O1": "2 Si at 1.65 Å (150° apart) and 2 Y at 3.13 Å", "O2, O3 and O4": "1 Si at 1.62 to 1.64 Å, 1 Ti at 2.01 to 2.12 Å and 1 Y at 2.21 to 2.40 Å"}, "shortest_distances_of_other_pairs_Å": {"Si–Si": 3.18, "Ti–Si": 3.29, "Y–Ti": 3.32, "Y–Si": 3.34}, "lowest_mixture_of_other_formulas": [{"formula": "Y2Si2O7", "space_group": "C2/m", "share_of_atoms": 0.5, "formation_energy_eV_per_atom": -3.6, "structure_is_from": "the Materials Project"}, {"formula": "Ti2SiO5", "space_group": "I4_1/amd", "share_of_atoms": 0.364, "formation_energy_eV_per_atom": -3.162, "structure_is_from": "our own calculations"}, {"formula": "SiO2", "space_group": "P3_221", "share_of_atoms": 0.136, "formation_energy_eV_per_atom": -3.12, "structure_is_from": "the Materials Project"}], "energy_above_that_mixture_meV_per_atom": -1}, "structure": {"cell": {"a": 6.653, "b": 8.604, "c": 4.641, "beta": 100.57}, "sites": [["Y", "2a", 0, 0, 0], ["Ti", "2a", 0, 0.614, 0], ["Si", "4c", 0.2206, 0.293, 0.4142], ["O", "2b", 0, 0.2433, 0.5], ["O", "4c", 0.1187, 0.8003, 0.2797], ["O", "4c", 0.2104, 0.453, 0.228], ["O", "4c", 0.2354, 0.6463, 0.791]], "relaxed_in": "r²SCAN+U (U = 1.4 eV on Ti)", "before_relaxation": {"source": "a calculated one from the Alexandria database", "space_group": "C2", "cell": {"a": 6.679, "b": 8.68, "c": 4.704, "beta": 100.48}, "sites": [["Y", "2a", 0, 0, 0], ["Ti", "2a", 0, 0.6181, 0], ["Si", "4c", 0.2203, 0.2959, 0.412], ["O", "2b", 0, 0.2454, 0.5], ["O", "4c", 0.1182, 0.8025, 0.2827], ["O", "4c", 0.2089, 0.4563, 0.2271], ["O", "4c", 0.2355, 0.6496, 0.7949]]}}, "notes_on_the_results": {"notes": ["The lowest orders that were compared lie within 1 meV per magnetic atom of each other, so in this method the crystal would order only below about 10 K, if at all, unless other pairs of spins couple more strongly.", "Through its 8 O, Y shares edges with 3 Ti and 2 Si, and corners with 2 Y and 6 Si. Through its 6 O, Ti shares edges with 3 Y, and corners with 6 Si. Through its 4 O, Si shares an edge with 1 Y, and corners with 3 Y, 3 Ti and 1 Si (Si–O–Si 150°).", "The formation energy is relative to hcp Y (ferromagnetic in r²SCAN, unlike the real metal; the moments lower that metal by about 40 meV per Y atom), Ti's fitted energy, diamond Si and O₂'s fitted energy.", "The magnetic order is undecided, since the lowest states are too close to rank with confidence.", "The gap depends on the order: in r²SCAN+U and on the same k-points, another state, with opposed spins and no net moment, has a gap that is 0.08 eV wider.", "Occupations of the d shells' natural orbitals, out of 1 for each spin, with U = 1.4 eV on Ti: Ti, majority 0.99, 0.22, 0.18, 0.10 × 2 and minority 0.20, 0.17, 0.09, 0.08, 0.06.", "The electrons with a U may settle in several states, and this is the lowest that a search found in this cell.", "The band gap is indirect, from a point near k = (0.23, 0.61, 0.45) to the zone-boundary point k = (0, 1, 0). Both edges of the gap belong to the majority spin. The least direct gap within one spin lies at a point near k = (0.26, 0.5, 0.29). Here k is in the reciprocal axes of the conventional cell."]}, "run_times": {"relaxation_and_ground_state": ["The learned potential PET-MAD, first guess at the structure, which DFT may not use (11 atoms): 19 s on 4 vCPUs (AMD EPYC).", "r²SCAN+U single point, 13 runs: from 8 s (11 atoms, 75 k-points, light settings) to 57 s (22 atoms, 36 k-points, spin-polarised, light settings) on 4 vCPUs (AMD EPYC), summing to 4.2 min.", "r²SCAN+U single point, 5 runs (spin-polarised): from 10 s (22 atoms, 54 k-points, light settings) to 23 s (22 atoms, 180 k-points) on 16 vCPUs (AMD EPYC), summing to 79 s.", "r²SCAN+U search for the lowest filling of the orbitals, 2 runs (11 atoms, 24 k-points, spin-polarised, light settings): 11 to 32 s each on 4 vCPUs (AMD EPYC).", "r²SCAN+U relaxation (11 atoms, 75 k-points, spin-polarised, 6 steps): 13 s on 16 vCPUs (AMD EPYC).", "r²SCAN+U single point with band energies, 2 runs (11 atoms, 360 k-points, spin-polarised): 18 s (bands at 58 k-points) and 23 s (bands at 146 k-points) on 16 vCPUs (AMD EPYC).", "Together these used 56 vCPU-minutes."]}}